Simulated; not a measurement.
{"formula": "Cr2AsSe", "space_group": "P-6m2", "property": "orbital make-up of the electronic states", "method": {"name": "r²SCAN, with Löwdin's projections of the states", "program": "our DFT code", "known_error": "In our tests on 61 crystals, our DFT code and VASP agreed within 0.05 eV on a centre and 1 point on a share nine times in ten, but another choice of orbitals often changes a share by 10 to 60% of itself, and typically moves a centre by 0.1 eV, or by 0.3 for an early metal's d and 0.7 for a metal's p."}, "notes": ["Our DFT code projects the states on free atoms' orbitals, made orthogonal by Löwdin's method, and our own script averages over energy, so counts and shares are approximate.", "A shell's centre is the mean energy of the middle 80% of its filled states, over all its element's atoms, and its marks are the means around their 10% and 90% points. Its count includes its share of the bonds, so a formally empty shell has one too.", "Energies are from the Fermi level, and states are counted down to −17 eV. A shell may have gaps between its marks, so its centre is a mean and needn't be a level. Weight in a distant band can pull a mark far out, and the centre too.", "Densities of states are of both spins, and are converged to about 5%, except beside narrow peaks and in dips. Those at the Fermi level are averaged over about 0.1 eV, so beside a steep edge they take in its tail.", "The rest of the states lies in shells that aren't named, such as most elements' outer s, or in no orbital, as between the atoms. Most metals' empty p shells aren't projected on, so their neighbours' counts and shares take in part of that weight.", "These states are calculated without spin–orbit coupling, which would split Se 4p.", "The remaining notes are on the crystal's structure and ground state.", "r²SCAN can give a metal moments that are too large, or that the real one lacks, and can choose the wrong order.", "r²SCAN's large moments on Cr made several metals' volumes over 5% too large in our tests.", "r²SCAN puts the magnetic metals Cr, Fe and Co too low in energy beside many of their compounds, so this crystal's energy above the hull may be too high."], "values": {"filled_shells": {"Cr 3d": {"electrons_per_atom": 4.9, "centre_eV": -2.4, "lower_mark_eV": -4.9, "upper_mark_eV": -1.0}, "As 4s": {"electrons_per_atom": 1.6, "centre_eV": -11.44, "lower_mark_eV": -12.1, "upper_mark_eV": -9.2}, "As 4p": {"electrons_per_atom": 3.9, "centre_eV": -3.41, "lower_mark_eV": -5.6, "upper_mark_eV": -1.6}, "Se 4p": {"electrons_per_atom": 4.7, "centre_eV": -4.42, "lower_mark_eV": -6.1, "upper_mark_eV": -2.0}}, "states_at_the_fermi_level_per_eV_per_atom": 0.22, "mean_states_per_eV_per_atom_in_ranges_from_the_fermi_level": {"−1.5 to 0 eV": 0.5, "−0.3 to 0 eV": 0.23, "0 to 0.3 eV": 0.27, "0 to 1.5 eV": 0.48}, "shares_at_the_fermi_level_percent": {"Cr 3d": 58, "Se 4p": 18, "As 4p": 13, "As 4s": 4, "the rest": 7}, "states_at_the_fermi_level_per_eV_per_atom_of_its_element": {"Cr 3d": 0.25, "As 4s": 0.033, "As 4p": 0.11, "Se 4p": 0.16}}, "structure": {"cell": {"a": 3.693, "c": 6.106}, "sites": [["Cr", "2g", 0, 0, 0.2405], ["As", "1c", "1/3", "2/3", 0], ["Se", "1f", "2/3", "1/3", 0.5]], "relaxed_in": "r²SCAN", "starting_structure": "a calculated one from the Alexandria database"}, "ground_state": {"method": "r²SCAN", "program": "our DFT code", "energy_above_hull_meV_per_atom": 11, "magnetic_order": "ferromagnetic"}, "notes_on_the_results": {"notes": ["Within 1.5 eV of the Fermi level the density of states, per eV and atom and averaged over about 0.1 eV, is highest (1.22) at the lower end of that range. Within 1.5 eV of the Fermi level it is lowest (0.21) at +0.05 eV."]}, "run_times": {"this_property": ["Our DFT code, r²SCAN single point with density of states (4 atoms, 726 k-points, 4,851-point k-mesh for the density of states, spin-polarised): 34 s on 4 vCPUs (AMD EPYC)."]}}